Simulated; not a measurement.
{"formula": "MgWO4", "space_group": "P2/c", "property": "how the gap and the moments change with volume and pressure", "method": {"name": "a calculation under pressure, starting from the crystal as relaxed in BLYP", "program": "our DFT code", "run_in": "BLYP", "as_run": ["Our DFT code calculated the response to pressure, in BLYP."], "in_general": "The crystal is held at 2% less and more volume, or 1% if its gap is narrow, with its shape and atoms relaxed, in the ground state's own method and magnetic order. The gap is that method's own, and not a hybrid's. No slope counts where the two sides differ widely, as when another band edge or spin state takes over. Our DFT code or VASP gives each cell's forces, stress, moments and levels. Our DFT code relaxes the atoms, and our own scripts do so for VASP, whose stress they correct for its cutoff. They also choose the cells and take differences."}, "notes": ["Our DFT code calculated the response to pressure, in BLYP."], "values": {"gap's_slope_with_the_logarithm_of_the_volume_in_eV": -0.94, "gap's_slope_with_pressure_in_meV_per_GPa": 7.6, "least_direct_gap's_slope_with_the_logarithm_of_the_volume_in_eV": -1.22, "growth_of_the_moments_for_1%_more_volume_in_%": null, "bulk_modulus_under_hydrostatic_pressure_in_GPa": 124}, "structure": {"cell": {"a": 4.762, "b": 5.814, "c": 5.014, "beta": 90.63}, "sites": [["Mg", "2e", 0, 0.1724, 0.25], ["W", "2f", 0.5, 0.6816, 0.25], ["O", "4g", 0.243, 0.1259, 0.6003], ["O", "4g", 0.2855, 0.3909, 0.0626]], "relaxed_in": "BLYP", "starting_structure": "a measured one from the Crystallography Open Database"}, "notes_on_the_results": {"notes": ["Under pressure: with 2% less and more volume (steps of 0.02 in ln V), and the shape and atoms relaxed, the pressure changes by +2.63 and −2.34 GPa, which is a bulk modulus of 124 GPa. Each 1% of volume changes a by 0.36%, b by 0.41% and c by 0.23%.", "The BLYP gap changes by +20 meV when squeezed and by −17 meV when stretched, so dE/d ln V is −0.94 eV and dE/dP is 7.6 meV per GPa.", "The least direct gap changes by +26 meV when squeezed and by −23 meV when stretched, so its dE/d ln V is −1.22 eV and its dE/dP is 9.8 meV per GPa."]}, "run_times": {"this_calculation": ["Our DFT code, BLYP relaxation in a fixed cell, 7 runs (12 atoms, 256 k-points): from 6 s (2 steps) to 37 s (6 steps) on 16 vCPUs (Intel Xeon), summing to 2.2 min.", "Our DFT code, BLYP single point with band energies, 3 runs (12 atoms, 72 k-points, bands at 96 k-points): 7 to 8 s each on 4 vCPUs (Intel Xeon), summing to 22 s.", "Together these used 37 vCPU-minutes."]}}